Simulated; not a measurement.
{"material": "amorphous Co₅₀Fe₃₆B₁₄", "nominal_atomic_percent": {"B": 14.0, "Co": 50.0, "Fe": 36.0}, "how_its_cells_were_made": "The learned potential PET-OMat-S 1.0 cooled 4 melts of about 100 atoms (starting temperature 2700 to 2800 K) at 74 to 76 K/ps, with its pressure corrected to DFT's, to 45% of their starting temperature, and then to 300 K in a few ps. VASP, in r²SCAN at one k-point, with collinear spin from a ferromagnetic start, then relaxed each glass's atoms and volume at 0 K. So fast a quench leaves more disorder than a real glass has, and the composition may really crystallise or unmix.", "cell": "Number 3 of 4. One cell's values scatter about the glass's.", "atoms_in_the_cell": {"B": 14, "Co": 50, "Fe": 36}, "structure": {"method": "A learned potential's quench, relaxed in r²SCAN by VASP.", "cubic_cell_side_angstrom": 10.172, "positions_angstrom": {"B": [[8.91, 5.09, 0.29], [7.54, 7.43, 8.65], [7.88, 6.59, 2.83], [6.13, 6.46, 7.96], [7.97, 2.56, 2.08], [4.83, 7.34, 4.01], [0.19, 4.46, 3.4], [4.0, 4.45, 8.56], [2.28, 0.94, 7.26], [6.7, 8.36, 6.19], [1.28, 3.37, 0.37], [1.04, 7.87, 2.74], [7.01, 3.21, 8.7], [9.49, 9.92, 3.96]], "Co": [[7.67, 3.41, 0.38], [5.22, 9.4, 0.47], [2.58, 9.78, 5.53], [6.97, 8.23, 1.75], [3.29, 5.7, 10.11], [5.84, 4.43, 7.44], [1.36, 2.88, 6.81], [9.92, 1.34, 7.69], [5.95, 3.13, 2.15], [7.74, 2.39, 6.96], [6.94, 5.56, 1.33], [7.73, 6.69, 6.76], [0.76, 8.7, 4.59], [9.0, 9.62, 0.99], [5.54, 2.48, 6.15], [3.15, 2.14, 5.4], [9.19, 8.15, 2.94], [1.12, 6.27, 4.09], [4.83, 3.86, 4.48], [9.21, 1.5, 3.07], [2.19, 1.39, 1.11], [9.82, 3.71, 1.48], [9.58, 3.31, 5.0], [8.85, 4.49, 6.9], [7.51, 5.32, 8.99], [5.48, 4.44, 9.91], [6.52, 0.18, 5.67], [6.08, 0.98, 8.11], [1.58, 7.18, 8.46], [2.99, 8.9, 7.64], [7.27, 9.2, 9.66], [1.63, 2.01, 9.02], [9.65, 6.1, 8.48], [8.64, 8.66, 5.39], [0.82, 5.53, 0.14], [3.48, 2.86, 2.91], [8.09, 1.29, 9.28], [7.06, 4.41, 5.37], [4.71, 8.62, 5.57], [8.56, 7.14, 0.35], [7.49, 9.98, 3.47], [5.13, 9.33, 3.02], [1.9, 4.57, 2.09], [3.78, 2.54, 7.89], [3.51, 5.76, 3.99], [2.42, 6.77, 1.84], [2.85, 0.54, 3.42], [0.68, 7.99, 0.71], [5.64, 2.07, 9.99], [2.54, 7.11, 5.98]], "Fe": [[4.02, 6.46, 7.94], [3.49, 4.49, 6.44], [1.94, 4.44, 8.55], [9.85, 6.06, 2.12], [1.13, 2.41, 2.89], [0.02, 7.27, 6.43], [4.46, 1.14, 1.59], [7.0, 0.83, 1.44], [2.92, 9.24, 1.52], [3.42, 8.03, 9.79], [3.67, 0.51, 9.31], [2.95, 8.16, 3.79], [0.64, 9.51, 6.97], [6.1, 5.66, 3.56], [0.75, 10.03, 2.38], [1.92, 3.98, 4.58], [4.38, 4.86, 1.9], [5.49, 8.71, 7.96], [5.82, 7.04, 9.96], [7.98, 9.7, 7.45], [6.82, 7.84, 4.22], [8.82, 0.91, 5.52], [8.96, 5.96, 4.66], [9.55, 8.5, 8.8], [5.06, 1.26, 4.04], [3.46, 3.17, 0.2], [10.0, 1.56, 0.53], [1.33, 9.81, 9.53], [0.91, 5.14, 6.48], [8.21, 4.33, 3.09], [9.64, 3.53, 8.99], [0.91, 1.21, 5.05], [7.19, 2.34, 4.2], [4.35, 0.5, 6.71], [4.71, 7.25, 1.92], [5.36, 6.34, 5.89]]}}, "density": {"method": "The volume that VASP's r²SCAN gave after the learned potential's quench.", "known_error": "Against 31 measured amorphous metals it was 3% high on average, and its root-mean-square error in a change was 9%.", "g_per_cm3": 8.06}}